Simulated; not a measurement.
{"formula": "MgZn7O8", "space_group": "Cm", "property": "electric field gradients and quadrupole couplings", "method": {"name": "r²SCAN", "program": "dft", "known_error": "In our tests on 74 crystals, 83 quadrupole couplings of various elements lay typically 10% from the measured ones, and within 25% four times in five, though small ones can be far off."}, "notes": ["The gradients are for atoms at rest. Vzz is the tensor's principal value of largest size. A coupling is the size of eQVzz/h, for the isotope's tabulated quadrupole moment Q (Stone, IAEA, INDC(NDS)-0833, 2021). A site's number counts its element's sites in the structure's order.", "The remaining notes are on the crystal's structure and ground state.", "The gap of an oxide of Zn, Cd, In or tetravalent Sn in r²SCAN is often half the real one."], "structure": {"cell": {"a": 10.398, "b": 6.478, "c": 7.649, "beta": 132.82}, "sites": [["Mg", "2a", 0, 0, 0], ["Zn", "2a", 0.0854, 0, 0.6678], ["Zn", "2a", 0.5023, 0, 0.0019], ["Zn", "2a", 0.5832, 0, 0.6656], ["Zn", "4b", 0.2499, 0.2514, 0.4994], ["Zn", "4b", 0.3349, 0.2482, 0.167], ["O", "2a", 0.1894, 0, 0.9999], ["O", "2a", 0.2754, 0, 0.6672], ["O", "2a", 0.6926, 0, 0.0006], ["O", "2a", 0.775, 0, 0.6682], ["O", "4b", 0.0245, 0.2493, 0.166], ["O", "4b", 0.441, 0.2505, 0.5001]], "relaxed_in": "r²SCAN", "starting_structure": "an ordered model of a disordered alloy, made by putting other elements into a structure from the Materials Project or the Crystallography Open Database and relaxing it with the learned potential PET-OMat"}, "values": {"sites": {"Mg": {"Vzz_1e21_V_per_m2": 0.28, "asymmetry": 0.02, "isotope": "25Mg", "quadrupole_coupling_size_MHz": 1.33, "highest_NQR_line_MHz": 0.397}, "Zn1": {"Vzz_1e21_V_per_m2": 0.35, "asymmetry": 0.69, "Vzz_axis": "towards a neighbouring O", "isotope": "67Zn", "quadrupole_coupling_size_MHz": 1.03, "highest_NQR_line_MHz": 0.286}, "Zn2": {"Vzz_1e21_V_per_m2": 0.76, "asymmetry": 0.7, "Vzz_axis": "at 78° to its shortest bond (to O)", "isotope": "67Zn", "quadrupole_coupling_size_MHz": 2.25, "highest_NQR_line_MHz": 0.624}, "Zn3": {"Vzz_1e21_V_per_m2": 0.61, "asymmetry": 0.32, "Vzz_axis": "at 78° to its shortest bond (to O)", "isotope": "67Zn", "quadrupole_coupling_size_MHz": 1.81, "highest_NQR_line_MHz": 0.531}, "Zn4": {"Vzz_1e21_V_per_m2": 0.86, "asymmetry": 0.62, "Vzz_axis": "at 77° to its shortest bond (to O)", "isotope": "67Zn", "quadrupole_coupling_size_MHz": 2.54, "highest_NQR_line_MHz": 0.716}, "Zn5": {"Vzz_1e21_V_per_m2": 0.45, "asymmetry": 0.79, "Vzz_axis": "at 84° to its shortest bond (to O)", "isotope": "67Zn", "quadrupole_coupling_size_MHz": 1.32, "highest_NQR_line_MHz": 0.361}, "O1": {"Vzz_1e21_V_per_m2": -3.44, "asymmetry": 0.02, "isotope": "17O", "quadrupole_coupling_size_MHz": 2.13, "highest_NQR_line_MHz": 0.64}, "O2": {"Vzz_1e21_V_per_m2": -0.2, "asymmetry": 0.09, "isotope": "17O", "quadrupole_coupling_size_MHz": 0.127, "highest_NQR_line_MHz": 0.038}, "O3": {"Vzz_1e21_V_per_m2": -0.151, "asymmetry": 0.32, "isotope": "17O", "quadrupole_coupling_size_MHz": 0.093, "highest_NQR_line_MHz": 0.027}, "O4": {"Vzz_1e21_V_per_m2": -3.35, "asymmetry": 0.12, "isotope": "17O", "quadrupole_coupling_size_MHz": 2.08, "highest_NQR_line_MHz": 0.621}, "O5": {"Vzz_1e21_V_per_m2": -3.36, "asymmetry": 0.1, "isotope": "17O", "quadrupole_coupling_size_MHz": 2.08, "highest_NQR_line_MHz": 0.623}, "O6": {"Vzz_1e21_V_per_m2": -0.22, "asymmetry": 0.52, "isotope": "17O", "quadrupole_coupling_size_MHz": 0.137, "highest_NQR_line_MHz": 0.039}}}, "ground_state": {"method": "r²SCAN", "program": "dft", "energy_above_hull_meV_per_atom": 12, "magnetic_order": "none"}, "run_times": {"this_property": ["r²SCAN single point with electric field gradients (16 atoms, 192 k-points): 24 s on 4 vCPUs (AMD EPYC)."]}}